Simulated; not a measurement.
{"formula": "La3NiSi3", "space_group": "Imm2", "property": "surface energy and work function", "of": {"face": "(0 0 1)", "terminations": ["La, with Si at 0.91 Å and Ni at 2.07 Å beneath it as cut", "La, with Si at 0.88 Å and Si at 2.33 Å beneath it as cut"]}, "method": {"name": "r²SCAN on a slab", "program": "dft", "known_error": "In our r²SCAN tests on four faces of Fe and Ni, work functions were 0.25 to 1.0 eV too low, and Fe's mean surface energy matched measurement; other magnets' are untested."}, "notes": ["The slab was started in the crystal's magnetic order, and no other was tried at the face.", "The surface stress is rough: in our test on one face of a metal, it went from 0.8 to 1.9 N/m with the mesh and the thickness.", "The slab's two sides differ, so its energy and stress are their means, and any pair of numbers is in the order of the terminations.", "The slab is bare and stoichiometric. A learned potential (PET-OMat) chose its cut and starting positions, from which r²SCAN relaxed it, with its middle held. A reconstruction may have been missed, and no other thickness was tried."], "caution": "The crystal's structure or ground state is in some doubt; see the notes after the results.", "values": {"mean_surface_energy_J_per_m2": 0.6, "work_function_eV": [2.45, 2.21], "mean_tensile_surface_stress_averaged_over_directions_N_per_m": 1.3, "outer_atoms_move_out_from_slab_middle_A": [{"La": -0.03}, {"La": -0.08}]}, "structure": {"cell": {"a": 4.088, "b": 4.414, "c": 18.307}, "sites": [["La", "2a", 0, 0, 0], ["La", "2a", 0, 0, 0.3647], ["La", "2b", 0, 0.5, 0.6797], ["Ni", "2b", 0, 0.5, 0.1131], ["Si", "2a", 0, 0, 0.5499], ["Si", "2a", 0, 0, 0.8166], ["Si", "2b", 0, 0.5, 0.2373]], "relaxed_in": "r²SCAN", "starting_structure": "a calculated one from the Materials Project", "slab": {"atoms": 14, "thickness_A": 18.3, "surface_cell": {"a": 4.09, "b": 4.41, "gamma": 90.0}}}, "ground_state": {"method": "r²SCAN", "program": "dft", "energy_above_hull_meV_per_atom": 27, "magnetic_order": "ferromagnetic", "kind_of_order_is_decided_in_this_method": false}, "notes_on_the_results": {"notes": ["The cut breaks 22.2 La–La (3.90 Å) and 11.1 La–Si (3.36 to 3.39 Å) bonds per nm², for the two new faces together.", "The remaining notes are on the crystal's structure and ground state.", "Learned potentials relaxed some other structures of this formula and put them higher, and DFT didn't calculate them, so one may still be lower.", "The magnetic order is undecided, since a rougher run with opposed spins, which are slight within the atomic spheres, ended near or below parallel spins and wasn't followed up. DFT often gives a metal weak moments that the real one lacks, so this one's may not be real."]}, "run_times": {"this_property": ["The learned potential PET-OMat, first guess at the structure, which DFT may not use (7 atoms): 7 s on 4 vCPUs (AMD EPYC).", "The learned potential PET-OMat, screening and relaxations of candidate slabs, 3 runs (at most 96 atoms): from 47 s (1 face) to 2.3 min (13 faces) on 16 vCPUs (AMD EPYC), summing to 3.9 min.", "r²SCAN relaxation in a fixed cell, 5 runs (spin-polarised, cell with vacuum): from 42 s (14 atoms, 81 k-points, 4 steps) to 5.0 min (21 atoms, 36 k-points, 6 steps) on 16 vCPUs, summing to 15 min.", "r²SCAN single point, 8 runs (spin-polarised): from 49 s (14 atoms, 182 k-points, cell with vacuum) to 12 min (21 atoms, 78 k-points, cell with vacuum) on 16 vCPUs, summing to 33 min.", "Together these used 14 vCPU-hours.", "These runs were for 5 cuts of its faces together."]}}